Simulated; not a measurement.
{"formula": "Co5GaS8", "space_group": "F-43m", "property": "lattice thermal conductivity", "of": {"temperature_K": 300}, "method": {"name": "harmonic phonons by finite displacements in r²SCAN", "program": "Our DFT code for the forces and phonopy 4.13 for the interpolation, with our own scripts for the force constants and sums", "known_error": "In our tests of r²SCAN, 11 of 136 crystals with a measured structure had an imaginary mode, and in 7 crystals whose lowest mode was at 20i to 73i cm⁻¹, VASP's lay within 9 cm⁻¹ of it."}, "notes": ["Its magnetic state has less symmetry than its space group, as has any distortion that comes with it, which can split modes, and where it makes two kinds of one named point, the softer is listed.", "The electrons are smeared by 0.15 eV, which weakens any anomaly that comes from the Fermi surface.", "The k-points can move a metal's low modes far: in our tests a denser mesh raised one by half in one metal, and made a large imaginary one real in another.", "The remaining notes are on the crystal's structure and ground state.", "r²SCAN's large moments can open a gap in a chalcogenide or pnictide of Fe, Co or Ni that is really a metal, as FeSe is, though a real gap may also be over twice as wide.", "r²SCAN can choose the wrong magnetic order, or give one to a crystal that really has none."], "caution": "The crystal's structure or ground state is in some doubt; see the notes after the results.", "values": {"conductivity_W_per_m_K": null}, "structure": {"cell": {"a": 9.525}, "sites": [["Co", "4a", 0, 0, 0], ["Co", "16e", 0.6275, 0.6275, 0.6275], ["Ga", "4c", 0.25, 0.25, 0.25], ["S", "16e", 0.3887, 0.3887, 0.3887], ["S", "16e", 0.8626, 0.8626, 0.8626]], "relaxed_in": "r²SCAN", "starting_structure": "a calculated one from the Alexandria database"}, "ground_state": {"method": "r²SCAN", "program": "our DFT code", "energy_above_hull_meV_per_atom": 20, "magnetic_order": "antiferromagnetic"}, "notes_on_the_results": {"notes": ["No conductivity was calculated, since the Boltzmann equation needs every phonon to be real.", "There are imaginary modes at 2 of the 4 wavevectors that were calculated. The lowest calculated mode is 35i cm⁻¹ at X. It has 52% of its kinetic energy on Co and 47% on S, and moves the atoms mostly across the wavevector. S moves furthest. So in r²SCAN the crystal would distort at 0 K, but that functional can invent such a mode in a magnetic metal. In our test it gave a stable ferromagnet (hcp Co) a mode of about 250i cm⁻¹ in two codes, where PBEsol has a real one at 266 cm⁻¹.", "The remaining notes are on the crystal's structure and ground state.", "The Co ions lie on a symmetry axis and, by a rough count from the net moment, may have their d level partly filled. Uniform strains that split it led to no clearly lower state, but no run started from a Jahn–Teller distortion that alternates from ion to ion. So r²SCAN could have missed a gap that needs such a distortion, or an order of the orbitals or charges.", "In its magnetic order, a distortion strains the crystal by up to 0.6% and shifts atoms by up to 0.04 Å, which is averaged out in the structure that is given."]}, "run_times": {"this_property": ["Our DFT code, r²SCAN single point, 135 runs (spin-polarised): from 31 s (28 atoms, 108 k-points) to 7.6 min (56 atoms, 128 k-points) on 16 vCPUs, summing to 8.4 h.", "phonopy, phonon spectrum and thermal properties from given force constants (14 atoms): 3 s on 4 vCPUs (AMD EPYC).", "phonopy, phonon density of states from given force constants (14 atoms): 2 s on 4 vCPUs (AMD EPYC).", "Together these used 134 vCPU-hours."]}}